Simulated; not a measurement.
{"formula": "C12H8CuN4S2", "space_group": "C2/c", "property": "band gap", "method": {"name": "HSE06, without phonons or spin–orbit coupling", "program": "dft", "known_error": "In our tests on 44 magnetic insulators of 3d metals, HSE06 missed the measured gap, mostly an edge of absorption, by 0.7 eV on average, and was usually too wide."}, "notes": ["The least direct gap is taken within one spin.", "Excitations within a partly filled d shell can absorb light far below this gap.", "Coordinates of k are in the reciprocal axes of the conventional cell.", "The remaining notes are on the crystal's structure and ground state.", "r²SCAN+rVV10 can choose the wrong magnetic order, or give one to a crystal that really has none."], "caution": "The crystal's structure or ground state is in some doubt; see the notes after the results.", "structure": {"cell": {"a": 7.904, "b": 15.323, "c": 10.249, "beta": 93.5}, "sites": [["Cu", "4e", 0, 0.1033, 0.25], ["C", "8f", 0.0863, 0.2821, 0.2798], ["C", "8f", 0.0895, 0.2334, 0.6131], ["C", "8f", 0.1582, 0.1508, 0.6337], ["C", "8f", 0.1777, 0.3572, 0.3124], ["C", "8f", 0.1954, 0.0272, 0.9325], ["C", "8f", 0.1883, 0.3057, 0.646], ["N", "8f", 0.1325, 0.0201, 0.3533], ["N", "8f", 0.1532, 0.2021, 0.3021], ["H", "8f", 0.0386, 0.2419, 0.9289], ["H", "8f", 0.0852, 0.0929, 0.6088], ["H", "8f", 0.1226, 0.4212, 0.2961], ["H", "8f", 0.1419, 0.3716, 0.6305], ["S", "8f", 0.2212, 0.4064, 0.9592]], "relaxed_in": "r²SCAN+rVV10", "starting_structure": "a measured one from the Crystallography Open Database"}, "values": {"band_gap_eV": 2.97, "gap_type": "between opposite spins", "valence_top_at": "zone-boundary point k = (0.5, 0.5, 0)", "conduction_bottom_at": "zone-boundary point k = (0.5, 0.5, −0.5)", "least_direct_gap_eV": 3.0, "least_direct_gap_at": "zone-boundary point k = (0.5, 0.5, 0)", "sizes_of_the_largest_moments_within_atomic_spheres_μB": {"Cu": 0.74}}, "ground_state": {"method": "r²SCAN+rVV10", "program": "dft", "energy_above_hull_meV_per_atom": 237, "band_gap_eV": 1.39, "magnetic_order": "ferromagnetic", "kind_of_order_is_decided_in_this_method": false}, "notes_on_the_results": {"notes": ["The valence top is in the majority spin, and the conduction bottom in the other.", "The remaining notes are on the crystal's structure and ground state.", "Its volume ends 6% smaller than in the measured structure from which it began. The calculation leaves out thermal and zero-point expansion.", "The magnetic order is undecided, since the lowest states are too close to rank with confidence."]}, "run_times": {"this_property": ["HSE06 single point with band energies (54 atoms, 12 k-points, bands at 6 k-points, spin-polarised): 2.2 min on 16 vCPUs (Intel Xeon)."]}}